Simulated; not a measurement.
{"formula": "Zr3Co4As4", "space_group": "Pm", "property": "magnetic ground state among collinear orders", "method": {"name": "r²SCAN", "program": "dft", "known_error": "On metals of V to Ni other than oxides and halides in our tests, it told rightly whether a magnet has a net moment or is an antiferromagnet in 82 of 96, made strong magnets' net moments 14% too large on average, and gave moments to 13 of 22 that have no magnetic order. Its competing phases and elements may have used any of our builds. Put on one zero, their energies agreed within 0.13 meV per atom in nine of ten, but about one magnetic run in fifty ended in another state."}, "notes": ["The moments are spins alone, and a site's is that within a sphere whose radius is about 0.4 of its atom's shortest bond.", "A label such as Zr1 counts that element's sites, in the structure's order.", "r²SCAN puts the magnetic metals Cr, Fe and Co too low in energy beside many of their compounds, so one that has been made can seem unstable, most of all where that element is among its competing phases.", "Plain r²SCAN's moments in the antiferromagnetic metals that we tested were about right where the measured ones are large, but 1 to 2 μB too high where those are about 2 μB or less. Plain r²SCAN also gives moments, small or large, to many metals that have no magnetic order."], "caution": "Some of these results are doubtful; see the notes after them.", "values": {"magnetic_order": "antiferromagnetic", "kind_of_order_is_decided_in_this_method": true, "net_moment_μB_per_formula_unit": 0.0, "site_moments_μB": {"Zr1": [0.07, -0.07], "Zr2": [0.08, -0.08], "Co1": [0.84, -0.84], "Co2": [1.0, -1.0], "Co3": [1.47, -1.47], "Co4": [1.05, -1.05], "As2": [0.03, -0.03]}, "list_of_orders": [{"order": "the ground state's order (spins opposed in all of the Co1–Co2 pairs at 4.11 Å, none of the Co3–Co4 pairs at 4.20 Å and none of the Co2–Co4 pairs at 4.22 Å)", "energy_meV_per_magnetic_atom": -2.4}, {"order": "parallel spins", "energy_meV_per_magnetic_atom": 0}, {"order": "spins opposed in all of the Co1–Co2 pairs at 4.11 Å, none of the Co3–Co4 pairs at 4.20 Å and all of the Co2–Co4 pairs at 4.22 Å", "energy_meV_per_magnetic_atom": 6.1}]}, "structure": {"cell": {"a": 6.429, "b": 3.874, "c": 7.098, "beta": 92.17}, "sites": [["Zr", "1a", 0, 0, 0], ["Zr", "1a", 0.4914, 0, 0.856], ["Zr", "1b", 0.5255, 0.5, 0.4725], ["Co", "1a", 0.3945, 0, 0.225], ["Co", "1a", 0.8762, 0, 0.6235], ["Co", "1b", 0.1597, 0.5, 0.7166], ["Co", "1b", 0.6642, 0.5, 0.1112], ["As", "1a", 0.2271, 0, 0.5306], ["As", "1a", 0.7625, 0, 0.2993], ["As", "1b", 0.2885, 0.5, 0.0688], ["As", "1b", 0.7859, 0.5, 0.7899]], "relaxed_in": "r²SCAN", "starting_structure": "a calculated one from the Open Quantum Materials Database"}, "ground_state": {"method": "r²SCAN", "program": "dft", "energy_above_hull_meV_per_atom": 78}, "notes_on_the_results": {"notes": ["By their coarse meshes of k-points, the list's energies can be several meV off.", "Spins are parallel out to 3.87 Å, and opposed in all of the Co1–Co2 pairs at 4.11 Å and in none of the Co3–Co4 pairs at 4.20 Å.", "This is the lowest state found from 33 collinear starts. The list's distances and energies, per Co, are from rougher runs with fewer k-points, on the structure relaxed from parallel spins. With the two compared states relaxed and with the full k-points, this state lies 4.2 meV per Co below parallel spins. The list leaves out further states, from +6.3 up."]}}